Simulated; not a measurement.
{"formula": "TlCuFeF6", "space_group": "C2", "property": "magnetic ground state among collinear orders", "method": {"name": "r²SCAN+U (U = 2.5 eV on Fe)", "program": "dft", "known_error": "On oxides and halides with a U in our tests, it told rightly whether a magnet has a net moment or is an antiferromagnet in 158 of 184, missed measured ordered moments by 0.3 μB on average, and gave an order to 10 of 11 that really have none. Its competing phases and elements may have used any of our builds. Put on one zero, their energies agreed within 0.13 meV per atom in nine of ten, but about one magnetic run in fifty ended in another state."}, "notes": ["The moments are spins alone, and a site's is that within a sphere whose radius is about 0.4 of its atom's shortest bond.", "A label such as F2 counts that element's sites, in the structure's order.", "The values with spin–orbit coupling rest on a further run, with no atom moved and the spins started along c. All the others leave it out."], "caution": "Some of these results are doubtful; see the notes after them.", "values": {"magnetic_order": "ferrimagnetic", "kind_of_order_is_decided_in_this_method": false, "net_moment_μB_per_formula_unit": 4.0, "magnetisation_T": 0.31, "site_moments_μB": {"Cu": -0.77, "Fe": 4.03, "F2": 0.12}, "with_spin_orbit": {"sizes_of_spin_moments_μB": {"Cu": 0.77, "Fe": 4.03}, "net_spin_moment_μB_per_formula_unit": 4.0}, "without_it_on_the_same_k_points": {"sizes_of_spin_moments_μB": {"Cu": 0.77, "Fe": 4.03}, "net_spin_moment_μB_per_formula_unit": 4.0}, "list_of_orders": [{"order": "spins opposed in all of the Cu–Fe pairs at 3.02 Å, all at 3.11 Å and all of the Cu–Cu pairs at 6.01 Å", "energy_meV_per_magnetic_atom": -4.4}, {"order": "the ground state's order (spins opposed in all of the Cu–Fe pairs at 3.02 Å, all at 3.11 Å and none of the Cu–Cu pairs at 6.01 Å)", "energy_meV_per_magnetic_atom": -4.3}, {"order": "spins opposed in none of the Cu–Fe pairs at 3.02 Å, all at 3.11 Å and all of the Cu–Cu pairs at 6.01 Å", "energy_meV_per_magnetic_atom": -4.2}, {"order": "parallel spins", "energy_meV_per_magnetic_atom": 0}]}, "structure": {"cell": {"a": 5.505, "b": 8.991, "c": 5.991, "beta": 92.11}, "sites": [["Tl", "2a", 0, 0, 0], ["Cu", "2b", 0, 0.326, 0.5], ["Fe", "2b", 0, 0.6642, 0.5], ["F", "4c", 0.1191, 0.4898, 0.6778], ["F", "4c", 0.1586, 0.7948, 0.7051], ["F", "4c", 0.1935, 0.1794, 0.6597]], "relaxed_in": "r²SCAN+U (U = 2.5 eV on Fe)", "starting_structure": "a calculated one from the Alexandria database"}, "ground_state": {"method": "r²SCAN+U", "program": "dft", "energy_above_hull_meV_per_atom": 38}, "notes_on_the_results": {"notes": ["By their coarse meshes of k-points, the list's energies can be several meV off.", "The magnetic order is undecided, since the lowest states are too close to rank with confidence. One of them has opposed spins and no net moment, and the values are for another. Spins are opposed in all of the Cu–Fe pairs at 3.04 Å and in all at 3.11 Å.", "No state is clearly lower than this one, of those found from 15 collinear starts. The list's distances and energies, per Cu or Fe atom, are from rougher runs with fewer k-points, on the structure relaxed from parallel spins. With the two compared states relaxed and with the full k-points, this state lies 5.1 meV per Cu or Fe atom below parallel spins. The list leaves out further states, from −4.1 up.", "The crystal has moments on Cu, which has no U, and in our tests on such compounds the gap in r²SCAN+U was typically a third of HSE06's."]}}